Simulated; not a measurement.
{"formula": "V0.5Mn0.5O2", "space_group": "Pnma", "property": "random alloy", "of": {"alloy": "V1-xMnxO2", "x": 0.5}, "method": {"name": "r²SCAN+U (U = 1 eV on V and 1.7 eV on Mn) on a special quasirandom cell of 60 atoms, at 0 K and without the entropy of mixing; the gap is HSE06's without spin–orbit coupling, from that cell's highest filled level to its lowest empty one", "program": "The DFT code, and icet 4.0 for the arrangement", "known_error": "In our tests on 44 magnetic insulators of 3d metals, HSE06 missed the measured gap, mostly an edge of absorption, by 0.7 eV on average, and was usually too wide."}, "notes": ["Those differ slightly, which adds to the error of any difference between the runs, and can by itself fail a check.", "The gap is that of one small arrangement, whose outermost levels may lie on a few atoms, so it can differ in a larger cell.", "HSE06 can hold up the moments of an open d shell, and open a false gap in a compound that is really a metal, or make a real gap far too wide.", "r²SCAN+U can choose the wrong magnetic order for an end member, or give one to a crystal that really has none.", "The distances are means over each shared site's 6 nearest atoms.", "The formation energy is relative to V's fitted energy, Mn's fitted energy and O₂'s fitted energy."], "caution": "Some of these results are doubtful; see the notes after them.", "values": {"band_gap_eV": 1.86, "mixing_energy_meV_per_atom": -14.3, "interaction_parameter_eV_per_shared_site": -0.172, "formation_energy_eV_per_atom": -2.122, "net_spin_moment_μB_per_atom": 0.67, "mean_sizes_of_spin_moments_in_atomic_spheres_μB": {"V": 0.81, "Mn": 2.71, "O": 0.05}, "density_g_per_cm3": 4.51, "volume_Å3_per_atom": 10.43, "volume_above_vegards_law_percent": 1.1, "mean_nearest_neighbour_distances_Å": {"V–O": 1.93, "Mn–O": 1.91}}, "structure": {"cell": {"a": 9.236, "b": 2.924, "c": 4.637}, "sites": [[{"V": 0.5, "Mn": 0.5}, "4c", 0.1365, 0.25, 0.0208], ["O", "4c", 0.276, 0.25, 0.3194], ["O", "4c", 0.4656, 0.25, 0.7057]], "relaxed_in": "r²SCAN+U", "starting_structure": "one between the relaxed VO2 and MnO2, both begun in the structure of VO2, which is a measured one from the Crystallography Open Database"}, "ground_state": {"method": "r²SCAN+U", "program": "dft", "energy_above_hull_meV_per_atom": 86}, "notes_on_the_results": {"notes": ["Among measured and predicted phases the hull is of MnV2O6 (C2/m) and MnO2 (P4_2/mnm), and lies 100 meV per atom below the end members in this structure, from which the mixing energy is taken.", "The cell's spins were started in the ferromagnetic order that was found for VO2, with its ions' orbitals filled as in the end members. Another cell, which was started in MnO2's order, gave a mixing energy of −5.7 meV per atom, at x = 0.5. No other start was tried, so a lower state may exist, and a real alloy's spins may be disordered. The mixing energy is taken from each end member's own lowest state, which for MnO2 is antiferromagnetic.", "A U can give moments to a compound with one d electron that really has none, as it does the metal SrVO₃, and VO₂, whose ions really pair. An end member here has similarly small moments, so the alloy's values may share that doubt.", "The structure is the supercell's average, in VO2's symmetry, and the atoms lie up to 0.12 Å from its sites. A learned potential took the relaxation's first steps, and DFT finished it.", "Another structure of this formula, one from the Materials Project in space group Imma, lies 81 meV per atom below the crystal. That structure has a formation energy of −2.203 eV per atom and 10.6 Å³ per atom, and is listed with 12 atoms in its primitive cell. On its own mesh of k-points, that structure's gap is 1.5 eV in r²SCAN+U (a full calculation may find another magnetic order, and a gap that differs by about 1 eV)."]}, "run_times": {"this_property": ["r²SCAN+U single point, 44 runs: from 5 s (12 atoms, 72 k-points, light settings) to 39 s (12 atoms, 216 k-points, spin-polarised, light settings) on 4 vCPUs (AMD EPYC), summing to 11 min.", "r²SCAN+U single point, 30 runs (spin-polarised): from 7 s (24 atoms, 80 k-points, light settings) to 41 s (12 atoms, 704 k-points) on 16 vCPUs, summing to 7.3 min.", "r²SCAN+U search for the lowest filling of the orbitals, 4 runs (12 atoms, 30 k-points, spin-polarised, light settings): 10 s to 2.8 min each on 4 vCPUs (AMD EPYC), summing to 3.8 min.", "r²SCAN+U relaxation, 6 runs (spin-polarised): from 12 s (12 atoms, 72 k-points, 8 steps) to 23 min (60 atoms, 72 k-points, 7 steps) on 16 vCPUs (AMD EPYC), summing to 25 min.", "r²SCAN+U relaxation, 2 runs (12 atoms, 72 k-points, spin-polarised): 18 s (7 steps) and 31 s (8 steps) on 4 vCPUs (AMD EPYC).", "r²SCAN+U single point with band energies, 8 runs (12 atoms, spin-polarised): from 11 s (324 k-points, bands at 6 k-points) to 32 s (704 k-points, bands at 484 k-points) on 16 vCPUs, summing to 2.6 min.", "The learned potential PET-OMat, first guess at the structure, which DFT may not use (12 atoms): 10 s on 4 vCPUs (AMD EPYC).", "The learned potential PET-OMat, relaxations of the shaken end members, with the choice of their supercell (60 atoms): 36 s on 4 vCPUs (AMD EPYC).", "icet and the learned potential PET-OMat, search for a special quasirandom structure, and its relaxation to start DFT from (60 atoms): 40 s on 4 vCPUs (AMD EPYC).", "r²SCAN+U relaxation, unconverged, 2 runs (60 atoms, 72 k-points, spin-polarised, 6 steps): 38 to 44 min each on 16 vCPUs (AMD EPYC).", "r²SCAN+U relaxation, with its SCF unconverged, 2 runs (60 atoms, 72 k-points, spin-polarised): 48 to 51 min each on 16 vCPUs (AMD EPYC).", "r²SCAN+U relaxation, unconverged (60 atoms, 72 k-points, spin-polarised, 6 steps): 62 min on 32 vCPUs (AMD EPYC).", "r²SCAN+U relaxation (60 atoms, 72 k-points, spin-polarised, 6 steps): 66 min on 32 vCPUs (AMD EPYC).", "r²SCAN+U single point, 2 runs (60 atoms, 175 k-points, spin-polarised): 31 to 71 min each on 32 vCPUs (AMD EPYC).", "r²SCAN+U single point with band energies, 3 runs (60 atoms, 175 k-points, spin-polarised): from 29 min (bands at 67 k-points) to 32 min (bands at 78 k-points) on 32 vCPUs (AMD EPYC), summing to 92 min.", "HSE06 single point with band energies (60 atoms, 12 k-points, bands at 4 k-points, spin-polarised): 5.2 min on 32 vCPUs (AMD EPYC).", "Together these used 233 vCPU-hours.", "Its runs, timed or not, include those on its pure end members."]}}